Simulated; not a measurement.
{"formula": "SrCa3Hf4O12", "space_group": "Pm", "property": "point defect", "of": {"defect": "Li on Ca's site", "site": ["Ca", "1b", 0.9782, 0.5, 0.9064]}, "method": {"name": "HSE06 supercell at one k-point, with the atoms held where r²SCAN left them after a search in PBEsol, and corrected for its size", "program": "VASP 6.6.1, with our DFT code for the band gap and the permittivities, and pydefect 0.10.1 for the correction", "known_error": "Only two deep acceptors' levels were checked, which were 0.06 and 0.13 eV deeper than measured; it binds localised holes less deeply than our study in r²SCAN, by up to 2 eV in the widest gaps."}, "notes": ["This Li has no valence electron left to give once the defect's charge is −1, so at +1 the further holes are on the host's atoms. Only the nearest neighbours are listed, so longer bonds may be left out.", "The remaining notes are on the crystal's structure and ground state.", "The gap in r²SCAN is typically 20 to 30% too narrow, by our tests."], "caution": "Some of these results are doubtful; see the notes after them.", "structure": {"cell": {"a": 5.61, "b": 8.022, "c": 5.752, "beta": 89.91}, "sites": [["Sr", "1a", -0.0015, 0, -0.0039], ["Ca", "1a", 0.4754, 0, 0.5063], ["Ca", "1b", 0.4986, 0.5, 0.415], ["Ca", "1b", 0.9782, 0.5, 0.9064], ["Hf", "2c", 0.4884, 0.2531, 0.9591], ["Hf", "2c", 0.9896, 0.2522, 0.4565], ["O", "1a", 0.5664, 0, 0.9201], ["O", "1a", 0.8894, 0, 0.4405], ["O", "1b", 0.0891, 0.5, 0.4894], ["O", "1b", 0.3858, 0.5, 1.0015], ["O", "2c", 0.1965, 0.2093, 0.7491], ["O", "2c", 0.2914, 0.1982, 0.2582], ["O", "2c", 0.6947, 0.3063, 0.6648], ["O", "2c", 0.7904, 0.3024, 0.1591]], "relaxed_in": "r²SCAN", "starting_structure": "a calculated one from the Materials Project"}, "values": {"host_band_gap_eV": 6.07, "stable_charges": null, "transition_levels": [{"charges": "+2/+1", "above_valence_band_eV": null, "below_conduction_band_eV": null}, {"charges": "+1/-1", "above_valence_band_eV": null, "below_conduction_band_eV": null}]}, "ground_state": {"method": "r²SCAN", "program": "our DFT code", "energy_above_hull_meV_per_atom": 8, "magnetic_order": "none"}, "notes_on_the_results": {"notes": ["Charges from +3 to −1 were calculated, in a supercell of 80 atoms whose images lie 11.2 Å apart. There, at one mean-value k-point, away from Γ, VASP relaxed 16 defect structures with PBEsol, and then, with r²SCAN, the best at each charge that the defect held. A relaxation stops, often at its first step in the second functional, once it is predicted to gain under 4 meV more in the first or 8 meV in the second, and that gain is counted. One that runs out of steps may have up to 50 meV left. The size correction (after Kumagai and Oba) uses a static permittivity of 24 to 37 by axis. Of three sites it is on the one that is lowest at a charge of −1, by 0.00 and 0.01 eV in PBEsol. Its other charges were started only there, and on another site its levels may differ.", "VASP then ran HSE06 on four of the defect's structures and on the perfect cell, with the atoms held. Those are the states that were stable in r²SCAN or might become so, and the hybrid hasn't tested any other charge. The valence-band top is the perfect cell's highest level, moved by r²SCAN's step from its k-point to the true top, and the gap of 6.1 eV is HSE06's by our DFT code. These values leave out spin–orbit coupling, which narrows the ground state's gap by 0.08 eV.", "The study in r²SCAN has these doubts. The closed shell at a charge of +1 came out unstable beside a stable open one, from whose structure it wasn't started. So a lower form or spin of it may have been missed, and its energy and levels aren't settled. By this method a hole also traps itself in the perfect crystal, by 0.72 eV, so no more than the rest of its depth binds it to the defect. The hybrid ran only on its structures, so a level beside a charge of +1 isn't settled here either.", "As the Fermi level rises through the gap, the defect's charge seems to go from +2 to +1, then −1. (+2/+1) isn't settled, and came out 0.55 eV above the valence-band top and 5.52 eV below the conduction-band bottom. (+1/−1) isn't settled, and came out 0.76 eV above the valence-band top and 5.31 eV below the conduction-band bottom. It takes more than one electron at once, but there the charge 0 lies 0.06 eV higher, so near that a negative U isn't shown.", "Counting from the valence-band top, the study from r²SCAN's energies, in the same gap, has (+2/0) unsettled at 0.48 eV; (0/−1) at 1.01 eV. That study's energy at a charge of 0 isn't plain r²SCAN's, whose self-interaction tends to spread a carrier. The trapped hole's energy is taken from its orbital, as calculated in the same structure without that carrier. Not all of that study's levels are settled.", "At a charge of −1, it has 4 O at 2.08 to 2.29 Å, where Ca had 8 O at 2.35 to 2.78 Å (of which 5 O are now 3.31 to 3.56 Å away), and lies 1.0 Å off the site. At a charge of +1, it has 4 O at 1.98 to 2.78 Å, where Ca had 8 O at 2.35 to 2.78 Å (of which 4 O are now 3.09 to 3.49 Å away), and lies 0.7 Å off the site, and one O atom has moved 1.2 Å off its site, and two O have formed a bond of 1.51 Å. At a charge of +2, with one unpaired electron and 83% of the atoms' spin on two O, it has 4 O at 1.93 to 2.96 Å, where Ca had 8 O at 2.35 to 2.78 Å (of which 4 O are now 3.17 to 3.44 Å away), and lies 0.8 Å off the site, and one O atom has moved 1.5 Å off its site, and two O have formed a bond of 1.44 Å.", "With self-interaction taken out, the study in r²SCAN traps a hole 1.01 eV from the valence-band top, at a charge of 0. Methods can differ by half an eV or more on such a carrier, even on one structure.", "HSE06 often makes so wide a gap too narrow, by a few tenths of an eV or, in the widest, by over 2 eV, so levels may lie further from one edge or both than is given, and one just inside the true gap may be missed."]}, "run_times": {"this_property": ["Our DFT code, r²SCAN single point (20 atoms, 36 k-points): 23 s on 4 vCPUs (Intel Xeon).", "Our DFT code, HSE06 single point with band energies (20 atoms, 24 k-points, bands at 1 k-point): 90 s on 16 vCPUs (Intel Xeon).", "Our DFT code, r²SCAN single point with band energies (20 atoms, 84 k-points, bands at 4 k-points): 39 s on 4 vCPUs (Intel Xeon).", "Our DFT code, r²SCAN DFPT Γ-point phonons, permittivity and Born charges with their ground state (20 atoms, 36 k-points, further k-points of its own for the field's response): 93 s on 16 vCPUs (AMD EPYC).", "pydefect, finite-size charge corrections, 30 runs: 2 to 3 s each on 4 vCPUs (AMD EPYC), summing to 63 s.", "Its runs, timed or not, include those on the perfect crystal, and the semilocal search for the defect's structures."]}}